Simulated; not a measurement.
{"formula": "C15H15N3OS", "space_group": "P-1", "property": "spin–orbit splittings at the band edges", "method": {"name": "r²SCAN with spin–orbit coupling", "program": "dft", "known_error": "In our tests on 11 semiconductors with no atom heavier than tellurium, r²SCAN's split-off energies were typically 5% under the measured ones (in Carrier and Wei, arXiv:cond-mat/0403409), while its gaps are usually too narrow, and its spin splittings have had only one test against measurement (Sakano et al., arXiv:1205.3005)."}, "notes": ["The bands, and so the gap, were made self-consistent with spin–orbit coupling, with no atom moved.", "The crystal has an inversion, which with time reversal keeps every level twofold, so no band's spins are split.", "Coordinates of k are in the reciprocal axes of the conventional cell.", "The remaining notes are on the crystal's structure and ground state.", "In a crystal of molecules, the gap in r²SCAN+rVV10 was typically 35 to 45% narrower than by G₀W₀ in our tests."], "structure": {"cell": {"a": 5.483, "b": 10.448, "c": 12.047, "alpha": 72.72, "beta": 86.05, "gamma": 86.81}, "sites": [["C", "2i", 0.0048, 0.4492, 0.1547], ["C", "2i", 0.0545, 0.6557, 0.2538], ["C", "2i", 0.1332, 0.4345, 0.7064], ["C", "2i", 0.1591, 0.5365, 0.7558], ["C", "2i", 0.1895, 0.5391, 0.1141], ["C", "2i", 0.2192, 0.6456, 0.1602], ["C", "2i", 0.2656, 0.8321, 0.5205], ["C", "2i", 0.2674, 0.9058, 0.599], ["C", "2i", 0.3078, 0.9967, 0.8183], ["C", "2i", 0.3356, 0.1941, 0.3434], ["C", "2i", 0.3383, 0.2667, 0.4232], ["C", "2i", 0.4157, 0.7389, 0.1137], ["C", "2i", 0.4287, 0.2694, 0.9909], ["C", "2i", 0.4625, 0.7463, 0.5085], ["C", "2i", 0.4672, 0.8923, 0.6676], ["H", "2i", 0.0124, 0.6324, 0.8822], ["H", "2i", 0.1096, 0.8412, 0.4679], ["H", "2i", 0.1173, 0.9749, 0.6065], ["H", "2i", 0.2157, 0.8033, 0.2682], ["H", "2i", 0.1804, 0.2033, 0.29], ["H", "2i", 0.1841, 0.3338, 0.4308], ["H", "2i", 0.2271, 0.1045, 0.9308], ["H", "2i", 0.2565, 0.4225, 0.6355], ["H", "2i", 0.306, 0.6056, 0.7242], ["H", "2i", 0.2614, 0.3304, 0.9648], ["H", "2i", 0.3144, 0.5266, 0.0443], ["H", "2i", 0.3465, 0.9977, 0.2505], ["H", "2i", 0.3751, 0.1699, 0.0434], ["H", "2i", 0.4578, 0.6901, 0.4463], ["H", "2i", 0.4749, 0.6886, 0.953], ["O", "2i", 0.0716, 0.751, 0.3067], ["N", "2i", 0.3561, 0.0911, 0.8699], ["N", "2i", 0.4523, 0.8265, 0.1679], ["N", "2i", 0.4833, 0.9722, 0.7428], ["S", "2i", 0.0463, 0.9137, 0.8588]], "relaxed_in": "r²SCAN+rVV10", "starting_structure": "a measured one from the Crystallography Open Database"}, "values": {"r²SCAN_gap_without_the_coupling_eV": 2.58, "r²SCAN_gap_with_the_coupling_eV": 2.58, "valence_top_at": "near k = (0.08, −0.17, 0.08)", "conduction_bottom_at": "zone-boundary point k = (0.5, 0, 0.5)", "valence_spin_splitting_meV": 0, "valence_spin_splitting_coefficient_α_eV_Å": 0, "conduction_spin_splitting_meV": 0, "conduction_spin_splitting_coefficient_α_eV_Å": 0}, "ground_state": {"method": "r²SCAN+rVV10", "program": "dft", "energy_above_hull_meV_per_atom": 207, "magnetic_order": "none"}, "notes_on_the_results": {"notes": ["Without the coupling, neither edge is a threefold level that lies clear of the other bands, so no split-off energy is given."]}, "run_times": {"this_property": ["r²SCAN single point, 2 runs (70 atoms): 9 s (16 k-points) and 37 s (63 k-points) on 16 vCPUs (Intel Xeon).", "r²SCAN single point with band energies, 2 runs (70 atoms, 16 k-points): 13 s (bands at 52 k-points) and 44 s (bands at 86 k-points) on 16 vCPUs.", "r²SCAN+SOC single point with band energies (70 atoms, 16 k-points, with a search for the band edges over many further k-points): 23 s on 16 vCPUs (Intel Xeon).", "Together these used 34 vCPU-minutes."]}}